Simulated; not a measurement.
{"formula": "NaYTe4O10", "space_group": "P4_2/nbc", "property": "relaxed structure and ground state", "method": {"name": "B3LYP", "program": "dft", "in_general": "The crystal is relaxed with density functional theory in a plane-wave PAW code, using B3LYP, a hybrid functional that was fitted to molecules, with a fifth of exact exchange, with spin. DFT starts from a learned potential's guess (PET-MAD or PET-OMat) where that lies near the starting structure, and from the starting structure too where the guess goes far. A few collinear magnetic orders are tried wherever a moment survives, and the relaxation keeps the starting symmetry unless such an order lowers it. All this is at 0 K, for perfectly ordered crystals, without zero-point energy, spin–orbit coupling, a Hubbard U or long-range dispersion forces. Here r²SCAN relaxes each crystal first and searches its magnetic orders. B3LYP then relaxes it again on a coarser k-mesh, and its energy is corrected to the usual mesh by the change that r²SCAN shows between the two. In HSE06, where we tested it, that leaves an error of about 2 meV per atom in an insulator, and up to 20 in a metal. Where both functionals give a crystal no moments and a gap of over 0.15 eV, and r²SCAN shows that the coarser mesh displaces its structure, that is corrected in the same way."}, "structure": {"origin_choice": 2, "cell": {"a": 9.111, "c": 13.706}, "sites": [["Na", "4c", 0.25, 0.25, 0.25], ["Y", "4a", 0.25, 0.25, 0], ["Te", "16k", 0.0327, 0.5549, 0.1215], ["O", "8j", 0.5438, 0.5438, 0.25], ["O", "16k", 0.0312, 0.1235, 0.946], ["O", "16k", 0.0954, 0.1679, 0.373]], "relaxed_in": "B3LYP", "starting_structure": "a measured one from the Crystallography Open Database", "before_relaxation": {"space_group": "P4_2/nbc", "origin_choice": 2, "cell": {"a": 8.934, "c": 13.485}, "sites": [["Na", "4c", 0.25, 0.25, 0.25], ["Y", "4a", 0.25, 0.25, 0], ["Te", "16k", 0.0348, 0.5557, 0.1218], ["O", "8j", 0.5466, 0.5466, 0.25], ["O", "16k", 0.03, 0.1254, 0.9464], ["O", "16k", 0.0924, 0.1694, 0.3716]]}}, "values": {"volume_Å3_per_atom": 17.78, "density_g_per_cm3": 4.57, "formation_energy_eV_per_atom": -1.623, "band_gap_eV": 4.82, "least_direct_gap_eV": 4.82, "magnetic_order": "none"}, "measured": ["Measured at 298 K: a = 8.934 Å and c = 13.485 Å (Kim et al., Inorganic Chemistry, 2014; COD 4341953). The relaxed volume is 5.7% larger. In the measured cell, the relaxed fractional coordinates put every atom within 0.04 Å of its measured place."], "notes_on_the_results": {"notes": ["Relaxed NaYTe₄O₁₀: space group P4_2/nbc, 64 atoms in the primitive cell, 17.78 Å³ per atom, 4.57 g/cm³", "Neighbours: Na has 6 O (4 at 2.32 and 2 at 2.66 Å). Y has 8 O (4 at 2.36 and 4 at 2.42 Å). Te has 3 O (2 at 1.87 and 1 at 1.98 Å) [TeO₃ trigonal pyramid]. O1 has 2 Te at 1.98 Å (138° apart) and 1 Na at 2.66 Å. O2 has 1 Te at 1.87 Å and 1 Y at 2.42 Å. O3 has 1 Te at 1.87 Å, 1 Na at 2.32 Å and 1 Y at 2.36 Å. The shortest Na–Y distance is 3.43 Å.", "Formation energy: −1.623 eV per atom, from bcc Na (space group Im-3m), hcp Y (space group P6_3/mmc, antiferromagnetic in the lowest state that our search found in B3LYP, unlike the real metal), trigonal Te (space group P3_121) and O₂ molecules.", "Magnetism: no moments.", "r²SCAN had relaxed the crystal to 16.95 Å³ per atom.", "Band gap (B3LYP): 4.82 eV, direct, at Γ. On this structure r²SCAN's gap is 3.65 eV, and direct."]}, "run_times": {"this_calculation": ["The learned potential PET-MAD, first guess at the structure, which DFT may not use (64 atoms): 19 s on 4 vCPUs (AMD EPYC).", "r²SCAN single point, 3 runs (64 atoms): from 17 s to 62 s (both of those: 36 k-points) on 16 vCPUs, summing to 1.7 min.", "r²SCAN single point (64 atoms, 4 k-points): 20 s on 4 vCPUs (AMD EPYC).", "r²SCAN relaxation (64 atoms, 8 k-points, 6 steps): 27 s on 16 vCPUs (AMD EPYC).", "B3LYP relaxation (64 atoms, 4 k-points, 7 steps): 63 s on 32 vCPUs (AMD EPYC).", "r²SCAN single point with band energies, 2 runs (64 atoms, 8 k-points): 17 s (bands at 14 k-points) and 55 s (bands at 46 k-points) on 16 vCPUs (AMD EPYC).", "B3LYP single point with band energies (64 atoms, 4 k-points, bands at 1 k-point): 3.4 min on 32 vCPUs (Intel Xeon).", "Together these used 3.3 vCPU-hours."]}}